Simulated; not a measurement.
{"formula": "NpS2Cl2", "space_group": "C2/m", "property": "a calculation that gave no result", "of": {"calculation": "harmonic phonons", "settings": {"functional": "r2SCAN", "listed": true}}, "method": {"name": "harmonic phonons, for the crystal as relaxed in r²SCAN+rVV10", "program": "dft"}, "notes": ["The remaining notes are on the crystal's structure and ground state.", "A partly filled 5f shell has several states in r²SCAN, and a calculation can end in one that is up to 0.1 eV per atom above the lowest, with another gap and another ranking of the magnetic orders.", "The ground state's moments on neptunium are the spins alone, without the orbital moments that spin–orbit coupling brings. The real moments on neptunium, and their order, may be quite different, or they may vanish.", "r²SCAN puts the filled 5f levels of neptunium too high and the empty ones too low, so the real gap may be much wider than r²SCAN's, as it was by 1.5 to 2 eV in our tests of three dioxides.", "r²SCAN+rVV10 can choose the wrong magnetic order, or give one to a crystal that really has none."], "caution": "The crystal's structure or ground state is in some doubt; see the notes after the results.", "structure": {"cell": {"a": 6.743, "b": 12.81, "c": 6.656, "beta": 113.45}, "sites": [["Np", "4g", 0, 0.1473, 0], ["S", "4i", 0.1297, 0, 0.3303], ["S", "4i", 0.3264, 0, 0.1623], ["Cl", "8j", 0.2351, 0.2002, 0.7565]], "relaxed_in": "r²SCAN+rVV10", "starting_structure": "a calculated one from the Alexandria database"}, "ground_state": {"method": "r²SCAN+rVV10", "program": "dft", "energy_above_hull_meV_per_atom": 58, "magnetic_order": "antiferromagnetic"}, "notes_on_the_results": {"notes": ["It was stopped before it finished.", "The remaining notes are on the crystal's structure and ground state.", "In its magnetic order, a distortion strains the crystal by up to 0.2% and shifts atoms by up to 0.04 Å, which is averaged out in the structure that is given."]}, "run_times": {"this_calculation": ["r²SCAN+rVV10 single point, 114 runs (spin-polarised): from 9.9 min (20 atoms, 144 k-points) to 1.8 h (40 atoms, 72 k-points) on 16 vCPUs, summing to 92 h.", "r²SCAN+rVV10 single point, 13 runs (spin-polarised): from 21 min (20 atoms, 144 k-points) to 88 min (40 atoms, 72 k-points) on 32 vCPUs (Intel Xeon), summing to 9.9 h.", "r²SCAN+rVV10 single point, with its SCF unconverged, 21 runs (spin-polarised): from 34 min (20 atoms, 144 k-points) to 1.7 h (40 atoms, 72 k-points) on 16 vCPUs, summing to 24 h.", "PBEsol+U single point, 2 runs (20 atoms, 24 k-points, spin-polarised): 21 to 46 s each on 16 vCPUs (Intel Xeon).", "r²SCAN+rVV10 single point, stopped by an error (40 atoms, 72 k-points, spin-polarised): 59 min on 16 vCPUs (Intel Xeon).", "PBEsol+U search for the lowest filling of the orbitals (20 atoms, 6 k-points, spin-polarised, light settings): 6.9 min on 4 vCPUs (Intel Xeon).", "PBEsol+U relaxation, with its SCF unconverged, 2 runs (20 atoms, spin-polarised): 1.7 min (32 k-points) and 3.5 min (40 k-points, 3 steps) on 16 vCPUs (Intel Xeon).", "PBEsol+U relaxation, unconverged (20 atoms, 40 k-points, spin-polarised, 30 steps): 45 min on 16 vCPUs (AMD EPYC).", "Together these used 2210 vCPU-hours."]}}